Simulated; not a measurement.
{"formula": "Y2Zn16Si", "space_group": "R3m", "property": "relaxed structure and formation energy", "method": {"name": "r²SCAN", "program": "dft", "known_error": "On alloys and other crystals with few anions or none in our tests, it missed measured formation enthalpies by 0.05 eV per atom and volumes by 1.5% on average. Its competing phases and elements may have used any of our builds. Put on one zero, their energies agreed within 0.13 meV per atom in nine of ten, but about one magnetic run in fifty ended in another state."}, "notes": ["A learned potential took the relaxation's first steps, and DFT finished it. No distortion of lower symmetry was looked for, except any that an order of spins or orbitals brings, so the crystal may be unstable against one.", "The hull is built from a list of measured and predicted phases of these elements, in the same method. Most of those were relaxed by a learned potential and then loosely by DFT, which in a few left the potential's cell as it was.", "In our tests the cohesive energies of 22 transition metals missed by 0.4 eV per atom on average, and a compound carries its elements' errors in proportion.", "The states at the Fermi level are averaged over about 0.1 eV.", "A label such as Y1 counts that element's sites, in the structure's order.", "The formation energy is relative to hcp Y (ferromagnetic in r²SCAN, unlike the real metal; the moments lower that metal by about 40 meV per Y atom), hcp Zn and diamond Si.", "Our list of phases has no other structure of this formula, so none was compared."], "structure": {"cell": {"a": 8.922, "c": 12.81}, "sites": [["Y", "3a", 0, 0, 0], ["Y", "3a", 0, 0, 0.3337], ["Zn", "3a", 0, 0, 0.5753], ["Zn", "9b", 0.1626, 0.8374, 0.1568], ["Zn", "9b", 0.1633, 0.8367, 0.5007], ["Zn", "9b", 0.172, 0.828, 0.845], ["Zn", "18c", 0.0293, 0.3623, 0.334], ["Si", "3a", 0, 0, 0.7695]], "relaxed_in": "r²SCAN", "before_relaxation": {"source": "a calculated one from the Alexandria database", "space_group": "R3m", "cell": {"a": 9.054, "c": 12.958}, "sites": [["Y", "3a", 0, 0, 0], ["Y", "3a", 0, 0, 0.3347], ["Zn", "3a", 0, 0, 0.5768], ["Zn", "9b", 0.1617, 0.8383, 0.1575], ["Zn", "9b", 0.1629, 0.8371, 0.5013], ["Zn", "9b", 0.172, 0.828, 0.8464], ["Zn", "18c", 0.027, 0.36, 0.335], ["Si", "3a", 0, 0, 0.7714]]}}, "values": {"formation_energy_eV_per_atom": -0.248, "energy_above_hull_meV_per_atom": 33, "cohesive_energy_eV_per_atom": 2.17, "band_gap_eV": 0.0, "states_at_fermi_level_per_eV_per_atom": 0.22, "unenhanced_sommerfeld_coefficient_mJ_per_K2_per_mol_of_atoms": 0.52, "density_g_per_cm3": 7.06, "volume_Å3_per_atom": 15.49, "magnetic_order": "none", "dimensions_of_bonding": 3, "is_polar": true, "nearest_neighbours_Å": {"Zn–Si": 2.49, "Zn–Zn": 2.52, "Y–Si": 2.95, "Y–Zn": 3.1}, "neighbours": {"Y1": "1 Si at 2.95 Å and 18 Zn at 3.11 to 3.38 Å", "Y2": "19 Zn at 3.10 to 3.38 Å", "Zn1": "1 Si at 2.49 Å, 12 Zn (3 at 2.70, 3 at 2.86 and 6 at 2.96 Å) and 1 Y at 3.10 Å", "Zn2": "9 Zn at 2.52 to 2.86 Å and 3 Y (1 at 3.22, 1 at 3.31 and 1 at 3.38 Å) [distorted icosahedron]", "Zn3": "9 Zn at 2.54 to 2.70 Å, 1 Si at 2.75 Å and 2 Y at 3.31 and 3.38 Å [icosahedron]", "Zn4": "8 Zn (2 at 2.52, 4 at 2.65 and 2 at 2.67 Å), 1 Si at 2.83 Å and 3 Y (1 at 3.19, 1 at 3.32 and 1 at 3.38 Å) [distorted icosahedron]", "Zn5": "9 Zn at 2.54 to 2.96 Å, 1 Si at 3.01 Å and 2 Y at 3.11 Å", "Si": "13 Zn at 2.49 to 3.01 Å and 1 Y at 2.95 Å"}, "lowest_mixture_of_other_formulas": [{"formula": "Y2Zn17", "space_group": "R-3m", "share_of_atoms": 0.909, "formation_energy_eV_per_atom": -0.283, "structure_is_from": "the Materials Project"}, {"formula": "YZn3Si", "space_group": "I4mm", "share_of_atoms": 0.048, "formation_energy_eV_per_atom": -0.474, "structure_is_by_analogy": true}, {"formula": "Si", "share_of_atoms": 0.043}], "energy_above_that_mixture_meV_per_atom": 33}, "notes_on_the_results": {"notes": ["The relaxed crystal is itself among the listed phases, one from Alexandria.", "No lower state came from starting with parallel spins."]}, "run_times": {"relaxation_and_ground_state": ["The learned potential PET-MAD, first guess at the structure, which DFT may not use (19 atoms): 11 s on 4 vCPUs (Intel Xeon).", "r²SCAN single point, 2 runs (19 atoms): 13 s (112 k-points, light settings) and 14 s (32 k-points, spin-polarised) on 4 vCPUs (AMD EPYC).", "r²SCAN single point, 3 runs (19 atoms): from 10 s (112 k-points, spin-polarised, light settings) to 18 s (400 k-points) on 16 vCPUs (AMD EPYC), summing to 38 s.", "r²SCAN relaxation (19 atoms, 175 k-points, 5 steps): 15 s on 16 vCPUs (AMD EPYC).", "r²SCAN single point with band energies (19 atoms, 175 k-points, bands at 98 k-points): 28 s on 16 vCPUs (AMD EPYC).", "Together these used 24 vCPU-minutes."]}}